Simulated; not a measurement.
{"material": "amorphous SiO₂/largely crystalline HfO₂ with an oxide layer of 75% Tc and 25% Ge", "family": "dipole layers between amorphous silica and largely crystalline hafnia", "design": {"dopant": "Ge", "codopant": "Tc", "share": 75}, "added_cations_1e14_per_cm2": {"Ge": 1.81, "Tc": 5.44}, "method": "Learned potentials made this structure. NEP89 quenched the two films, and PET-MAD relaxed them, and then, with every mass set to 25 u, melted the middle of the stack at 5000 K, held it at 3200 K for 4.5 ps, cooled it to 1400 K in 9 ps and then to 100 K, and relaxed it. r²SCAN at 500 eV (PAW, Γ point, dipole correction) then relaxed it for up to 12 steps, towards 0.12 eV/Å. Atoms tagged 0 stayed where the potentials put them, and those tagged 2 moved as one body. The undoped stacks' and crystalline oxides' values were calculated beforehand in the DFT code, with the same PAW files. A threshold shift is the vacuum step of a blank, which is the same stack with a layer of HfO₂, less this stack's. In trials with Tc alone, no chain of bonds joined the silica to the hafnia in 8 of 11 cells. The shift of such a cell is that of two separate faces with the oxide between them, and not of a bonded gate stack.", "check_against_measurements": "This method missed its check: for six elements, differences between mean shifts were 0.32 V off, where 0.25 was allowed and predicting no change gives 0.44. That supports a large change's direction, and not its size. The other quantities are unchecked. No measured shift was compared for Ge. No measured shift was compared for Tc.", "limits": "There is no silicon channel, gate metal or fixed charge, and the layer was put at the interface by hand. The potentials have no explicit long-range electrostatics. PET-MAD's energies favour large dipoles more than r²SCAN's do, so it probably exaggerates differences between layers. The slab's free faces can set its gap. The melt's height is fixed by an assumed volume for each oxide, which the added thickness mostly repeats.", "note": "This is one small glass. Its step scatters from glass to glass by 0.6 to 1.2 V, depending on the layer, so only the mean of many is a prediction. A state's shares are as the DFT code divides it among the atoms, and another division would give other shares.", "zero_of_the_shifts": "The blank only adds HfO₂ to HfO₂, which should shift nothing, yet its vacuum step lies 0.26 ± 0.05 V from that of the stack with no layer, for an unknown cause. So the zero of these shifts is unsure by about that much, and those from the blank were mostly more negative than the measured ones.", "r2SCAN": {"vacuum_step_hafnia_less_silica_eV": -2.069, "slab_gap_eV": 0.308, "highest_filled_state_shares": {"O": 0.28, "Si": 0.0, "Hf": 0.04, "Tc": 0.68, "Ge": 0.0}, "lowest_empty_state_shares": {"O": 0.49, "Si": 0.0, "Hf": 0.02, "Tc": 0.48, "Ge": 0.01}, "threshold_shift_V": 0.924, "largest_force_left_eV_per_angstrom": 0.311, "dopants": {"Ge": {"effective_coordination_number": 3.82, "oxygen_bond_angstrom": 1.757, "share_of_its_oxygens_on_Si": 0.0, "share_of_its_oxygens_on_Hf": 0.88}, "Tc": {"effective_coordination_number": 3.76, "oxygen_bond_angstrom": 1.734, "share_of_its_oxygens_on_Si": 0.08, "share_of_its_oxygens_on_Hf": 0.4}}, "Si_O_Si_bridges": 45, "oxygens_on_one_Si": 6, "O_O_bonds": 1}, "structure_from_the_learned_potentials": {"cell_angstrom": [10.5, 10.5, 32.0], "elements": "O O O O O O O O O Si O O Si Si O Si Si Si O O O O O O O Si O O O O O Si O O O O O O O O O O Si Si Si O Si O O O Si O O O Si Si O O Si Si Si O Si O Si Si O O Si O Si Si O Hf O O Hf Hf Hf O O Hf Hf O O O O Hf O O O O Hf Hf Hf Hf Hf O O O O Hf Hf O O O Hf O Hf O O O Hf Hf O O Hf O O Hf O Hf O O O Hf Hf O O O O O O Hf O O O O O O O O O O O O O O O Tc O O O Tc O O O O O Tc O O O Tc Ge O Ge O Tc O O O O Tc O O O", "tags": "011011101101010001010010001001110010000111001101111111010001000001001111211122121221111211221111112221122222122211212222221212211111221222121111111111111111111111111111111111111", "positions_angstrom": [[2.528, 2.356, 8.024], [2.081, 7.426, 11.233], [9.491, 0.414, 10.71], [9.384, 2.866, 5.751], [2.862, 2.447, 12.568], [1.936, 4.811, 11.744], [7.79, 7.232, 11.999], [5.701, 1.542, 8.409], [4.597, 2.001, 10.723], [2.292, 8.392, 9.947], [9.777, 0.232, 6.021], [0.884, 7.588, 14.293], [1.121, 2.605, 8.798], [10.052, 1.823, 13.545], [4.651, 5.591, 5.481], [5.046, 5.304, 8.635], [5.757, 1.38, 6.796], [10.087, 9.62, 9.949], [10.267, 6.33, 7.836], [8.621, 1.741, 12.789], [6.161, 8.542, 8.139], [0.676, 4.146, 8.641], [5.656, 8.581, 13.227], [8.3, 8.687, 6.469], [2.06, 7.514, 8.622], [2.782, 2.344, 6.405], [10.11, 7.246, 17.642], [6.246, 7.569, 5.696], [6.214, 5.723, 7.604], [9.613, 8.184, 10.489], [1.22, 9.625, 9.994], [1.405, 6.296, 12.203], [2.756, 3.814, 5.717], [6.211, 10.37, 6.322], [7.185, 1.827, 10.57], [10.495, 1.789, 7.956], [9.468, 9.701, 8.475], [2.093, 6.323, 6.312], [4.251, 1.66, 6.183], [3.794, 8.971, 9.693], [1.346, 2.461, 10.396], [6.134, 8.628, 10.629], [6.706, 8.83, 6.642], [8.045, 3.649, 6.337], [4.599, 9.708, 13.838], [4.758, 0.536, 12.893], [3.29, 5.213, 6.3], [2.691, 6.59, 18.61], [0.367, 2.996, 12.792], [4.828, 6.609, 9.548], [4.373, 1.967, 12.312], [5.656, 3.993, 9.45], [7.564, 10.003, 12.148], [10.292, 6.296, 12.142], [1.117, 7.121, 7.351], [8.145, 0.871, 11.508], [1.428, 1.684, 5.756], [7.371, 4.934, 5.509], [9.78, 4.975, 8.603], [1.636, 3.206, 11.831], [6.162, 5.963, 5.998], [6.855, 2.518, 6.361], [9.676, 9.382, 6.904], [8.59, 4.231, 7.777], [10.389, 1.69, 6.325], [5.211, 8.195, 9.428], [3.717, 4.89, 7.83], [0.492, 8.458, 6.659], [6.806, 8.569, 12.07], [9.09, 5.579, 9.996], [5.841, 2.39, 9.776], [9.133, 6.787, 11.141], [3.679, 9.046, 26.519], [1.22, 9.501, 14.796], [0.093, 5.462, 22.794], [8.893, 10.19, 21.024], [1.93, 2.645, 26.089], [1.93, 7.894, 26.086], [0.391, 9.417, 20.93], [7.182, 6.605, 26.455], [0.213, 2.686, 22.818], [3.679, 5.23, 24.988], [5.43, 7.894, 26.087], [2.035, 0.173, 20.88], [0.169, 9.64, 18.972], [5.596, 4.995, 21.117], [3.74, 0.244, 22.794], [0.184, 10.481, 24.988], [7.853, 5.875, 18.633], [5.299, 6.015, 18.396], [0.178, 3.796, 26.512], [5.429, 9.361, 24.699], [1.949, 1.537, 22.396], [7.303, 9.337, 20.319], [5.353, 6.746, 22.267], [3.662, 9.361, 21.038], [5.521, 1.333, 22.359], [9.237, 2.529, 20.772], [0.181, 6.606, 26.455], [3.681, 1.356, 26.461], [1.931, 4.11, 24.697], [8.974, 6.794, 22.37], [4.008, 10.068, 16.995], [8.932, 9.365, 24.695], [1.932, 1.383, 24.507], [8.933, 6.636, 24.501], [8.93, 2.643, 26.082], [0.181, 9.048, 26.513], [8.999, 1.377, 22.35], [7.177, 3.794, 26.508], [5.427, 1.382, 24.501], [7.181, 1.355, 26.452], [0.054, 3.949, 21.266], [1.919, 6.862, 22.388], [5.43, 6.633, 24.503], [5.567, 10.286, 20.923], [5.428, 2.644, 26.082], [8.929, 4.113, 24.694], [8.936, 1.385, 24.499], [0.18, 5.23, 24.987], [1.933, 6.632, 24.503], [7.18, 10.478, 24.986], [0.251, 0.198, 22.73], [3.68, 3.797, 26.514], [4.366, 8.003, 16.928], [7.179, 5.23, 24.986], [3.68, 10.479, 24.992], [0.092, 8.007, 22.523], [4.865, 7.606, 20.38], [9.7, 2.416, 15.048], [3.673, 5.459, 22.734], [3.849, 2.742, 22.299], [1.933, 9.358, 24.695], [8.931, 7.896, 26.083], [7.201, 0.327, 22.896], [3.68, 6.605, 26.458], [0.18, 1.355, 26.458], [5.428, 4.111, 24.692], [3.756, 8.001, 22.618], [7.181, 9.046, 26.512], [7.154, 5.616, 22.962], [1.982, 8.128, 20.813], [7.224, 7.843, 21.726], [8.036, 8.831, 18.514], [5.138, 4.601, 15.435], [10.487, 4.863, 19.227], [5.706, 2.349, 20.402], [7.26, 0.764, 18.824], [6.625, 2.315, 15.49], [3.387, 4.149, 21.079], [7.155, 2.8, 22.486], [3.032, 9.33, 13.878], [3.843, 4.048, 19.505], [4.209, 7.273, 18.537], [0.366, 0.452, 13.709], [5.372, 3.084, 12.992], [6.731, 3.396, 18.084], [9.993, 9.525, 16.112], [2.232, 10.193, 16.389], [9.457, 6.214, 18.904], [8.631, 5.063, 21.102], [7.557, 4.535, 14.167], [9.462, 4.705, 16.785], [6.086, 2.004, 18.732], [9.628, 9.097, 17.71], [9.613, 7.333, 20.318], [7.113, 4.328, 21.677], [1.825, 6.602, 13.779], [10.405, 3.328, 16.452], [1.48, 3.798, 16.128], [5.064, 10.123, 15.344], [3.919, 9.295, 18.946], [1.848, 2.958, 20.9], [6.189, 3.641, 14.544], [4.696, 1.397, 17.828], [10.404, 2.324, 17.801], [1.892, 5.34, 21.037]]}, "structure_after_r2SCAN": {"cell_angstrom": [10.5, 10.5, 32.0], "elements": "O O O O O O O O O Si O O Si Si O Si Si Si O O O O O O O Si O O O O O Si O O O O O O O O O O Si Si Si O Si O O O Si O O O Si Si O O Si Si Si O Si O Si Si O O Si O Si Si O Hf O O Hf Hf Hf O O Hf Hf O O O O Hf O O O O Hf Hf Hf Hf Hf O O O O Hf Hf O O O Hf O Hf O O O Hf Hf O O Hf O O Hf O Hf O O O Hf Hf O O O O O O Hf O O O O O O O O O O O O O O O Tc O O O Tc O O O O O Tc O O O Tc Ge O Ge O Tc O O O O Tc O O O", "tags": "011011101101010001010010001001110010000111001101111111010001000001001111211122121221111211221111112221122222122211212222221212211111221222121111111111111111111111111111111111111", "positions_angstrom": [[2.528, 2.356, 8.024], [2.158, 7.393, 11.218], [9.567, 0.422, 10.678], [9.384, 2.866, 5.751], [2.913, 2.362, 12.556], [1.998, 4.74, 11.724], [7.889, 7.197, 11.994], [5.701, 1.542, 8.409], [4.649, 2.003, 10.719], [2.333, 8.381, 9.942], [9.777, 0.232, 6.021], [1.109, 7.566, 14.233], [1.121, 2.605, 8.798], [10.134, 1.698, 13.519], [4.651, 5.591, 5.481], [5.046, 5.304, 8.635], [5.757, 1.38, 6.796], [10.137, 9.608, 9.93], [10.267, 6.33, 7.836], [8.697, 1.664, 12.777], [6.161, 8.542, 8.139], [0.676, 4.146, 8.641], [5.798, 8.554, 13.193], [8.3, 8.687, 6.469], [2.06, 7.514, 8.622], [2.782, 2.344, 6.405], [10.971, 6.909, 17.547], [6.246, 7.569, 5.696], [6.214, 5.723, 7.604], [9.681, 8.168, 10.477], [1.266, 9.618, 9.99], [1.503, 6.241, 12.167], [2.756, 3.814, 5.717], [6.211, 10.37, 6.322], [7.236, 1.828, 10.553], [10.495, 1.789, 7.956], [9.468, 9.701, 8.475], [2.093, 6.323, 6.312], [4.251, 1.66, 6.183], [3.833, 8.968, 9.697], [1.357, 2.43, 10.391], [6.203, 8.558, 10.608], [6.706, 8.83, 6.642], [8.045, 3.649, 6.337], [4.802, 9.72, 13.779], [4.956, 0.588, 12.898], [3.29, 5.213, 6.3], [3.873, 6.103, 18.668], [0.442, 2.908, 12.818], [4.825, 6.6, 9.554], [4.451, 1.981, 12.307], [5.678, 3.999, 9.446], [7.654, 9.965, 12.065], [10.392, 6.275, 12.123], [1.117, 7.121, 7.351], [8.208, 0.854, 11.461], [1.428, 1.684, 5.756], [7.371, 4.934, 5.509], [9.78, 4.975, 8.603], [1.69, 3.139, 11.829], [6.162, 5.963, 5.998], [6.855, 2.518, 6.361], [9.676, 9.382, 6.904], [8.59, 4.231, 7.777], [10.389, 1.69, 6.325], [5.236, 8.176, 9.429], [3.717, 4.89, 7.83], [0.492, 8.458, 6.659], [6.917, 8.526, 12.023], [9.123, 5.558, 10.006], [5.88, 2.396, 9.764], [9.222, 6.767, 11.134], [4.688, 8.662, 26.42], [1.495, 9.44, 14.76], [1.107, 5.071, 22.725], [9.863, 9.798, 20.942], [2.939, 2.261, 25.99], [2.94, 7.51, 25.988], [1.369, 9.033, 20.869], [8.191, 6.221, 26.356], [1.244, 2.314, 22.726], [4.688, 4.846, 24.89], [6.439, 7.509, 25.988], [3.005, -0.206, 20.793], [1.075, 9.198, 18.913], [6.668, 4.697, 20.92], [4.72, -0.155, 22.729], [1.192, 10.096, 24.889], [8.855, 5.339, 18.63], [6.507, 6.086, 18.039], [1.187, 3.411, 26.414], [6.438, 8.976, 24.6], [2.972, 1.175, 22.283], [8.185, 8.956, 20.391], [6.344, 6.331, 22.154], [4.632, 8.983, 20.994], [6.491, 1.001, 22.266], [10.272, 2.11, 20.679], [1.19, 6.222, 26.356], [4.69, 0.971, 26.362], [2.94, 3.725, 24.598], [9.987, 6.381, 22.29], [4.412, 9.829, 16.976], [9.941, 8.98, 24.596], [2.941, 0.999, 24.408], [9.942, 6.251, 24.402], [9.939, 2.259, 25.983], [1.19, 8.663, 26.414], [9.993, 0.978, 22.242], [8.186, 3.41, 26.409], [6.436, 0.997, 24.402], [8.19, 0.97, 26.353], [1.073, 3.556, 21.181], [2.926, 6.443, 22.282], [6.439, 6.248, 24.405], [6.479, 9.995, 20.834], [6.437, 2.26, 25.983], [9.938, 3.728, 24.595], [9.945, 1.0, 24.4], [1.188, 4.845, 24.888], [2.942, 6.247, 24.405], [8.189, 10.094, 24.887], [1.243, -0.186, 22.65], [4.689, 3.412, 26.416], [4.888, 7.805, 16.786], [8.188, 4.845, 24.888], [4.689, 10.094, 24.894], [1.072, 7.614, 22.432], [5.948, 7.357, 20.27], [9.774, 2.25, 15.059], [4.696, 5.044, 22.634], [4.834, 2.322, 22.162], [2.942, 8.974, 24.596], [9.94, 7.512, 25.984], [8.176, -0.08, 22.777], [4.689, 6.22, 26.36], [1.189, 0.97, 26.36], [6.437, 3.726, 24.594], [4.757, 7.588, 22.522], [8.19, 8.661, 26.413], [8.144, 5.19, 22.865], [2.964, 7.749, 20.747], [8.237, 7.454, 21.744], [8.893, 8.336, 18.642], [5.438, 4.512, 15.522], [11.511, 4.449, 19.084], [6.799, 2.014, 20.275], [8.015, 0.245, 18.592], [6.765, 2.144, 15.246], [4.343, 3.736, 20.857], [8.148, 2.423, 22.382], [3.242, 9.335, 13.767], [4.952, 3.631, 19.34], [5.201, 7.072, 18.383], [0.475, 0.347, 13.715], [5.378, 3.177, 12.967], [7.606, 2.822, 17.748], [10.428, 9.319, 16.181], [2.63, 9.932, 16.38], [10.448, 5.78, 18.79], [9.668, 4.637, 21.041], [7.749, 4.424, 14.057], [10.435, 4.482, 16.732], [6.928, 1.556, 18.592], [10.388, 8.73, 17.756], [10.641, 6.842, 20.226], [8.114, 3.943, 21.543], [1.966, 6.506, 13.738], [10.883, 2.874, 16.348], [1.977, 2.838, 15.814], [5.307, 10.067, 15.284], [4.768, 8.977, 18.891], [2.825, 2.535, 20.714], [6.359, 3.58, 14.472], [5.401, 1.038, 17.888], [10.74, 1.897, 17.702], [2.841, 4.951, 20.934]]}, "run_times": ["melt and quench of 2 cells with the learned potential PET-MAD, 64 runs (177 atoms): 2,318 to 9,558 s each on 4 vCPUs (AMD EPYC, Intel Xeon).", "r²SCAN relaxation, 124 runs (177 atoms): 171 to 2,116 s each on 16 vCPUs (AMD EPYC, Intel Xeon).", "HSE06 single point, 3 runs (177 atoms): 938 to 993 s each on 16 vCPUs (AMD EPYC)."]}